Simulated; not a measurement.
{"what": "The least recoil energy that knocks H off a surface, as in sputtering and in the ion step of plasma atomic layer etching", "surface": "bare Si(100), with buckled dimers (p(2×2)), then modified (added HCl: 8 in the cell, or 6.8 per nm²)", "kick": "It's given to the H atom, along the outward normal.", "series": "Other records change the material, its ending, the modifier, its coverage, the kicked atoms or the angle.", "method": "Born–Oppenheimer molecular dynamics in plane-wave PAW DFT, with r²SCAN in VASP, a cutoff of 400 eV and no dipole correction. It has a shifted 2×2 mesh, Gaussian smearing of 0.08 eV, whose free energy it follows, and the PAW files Cl, H and Si.", "search": "The kicked atoms are given one common velocity, and the rest start still, at 0 K. Velocity Verlet moves them on VASP's forces, with no thermostat and a time step that keeps each move under about 0.1 Å. As bonds stretch, the electrons are solved again from spin-polarised starts, and a lower state is taken. A trial near the threshold then goes back to about where that state became the lower. The energy that it still gains is added to the outward motion of the kicked atoms and their ligands. A trial ends once the leading atom has turned back, or has come clear, with whatever it carries, by 2.5 Å more than the covalent radii's sum and at least 4 Å, or by 0.8 Å less once it's over the whole slab and pulled by under 0.2 eV/Å. One that does neither in 1.6 ps or 700 steps, or that nears the slab's next image, counts as not leaving. One that is clear counts as leaving if it has energy to spare. That is its kinetic energy along the normal, less the binding that remains and the numerical drift of the total energy, of which a hot molecule, or one with atoms that weren't kicked, is charged only its rise's share. The binding comes from the slab and the fragment calculated apart, each neutral and as it stands. Kicks are tried until one that takes it off and one that doesn't lie within 6%. That assumes that a stronger kick never does less, which can fail where the atom runs into others or can take them with it. Where that seemed likely, a weaker kick was tried too.", "limits": "This is one site and one direction, and counts only the first flight. What leaves is taken to be neutral, and the electrons stay in their lowest state that was found. Their total spin is free to change, which a real flight may be too quick for, and would then cost more. There are no vibrations, which would spread the threshold, and no spin–orbit coupling, which would lower it for a heavy open-shell atom. It isn't the ion energy at which sputtering begins, since an ion passes on only part of its energy, and that has to be turned outwards.", "check_against_measurements": "Three thresholds in r²SCAN were checked against electron-beam damage. A threshold's largest part is the energy to free an atom, which was checked by 24 elements' cohesive energies, without zero-point or spin–orbit terms. In r²SCAN those are a mean of 0.36 eV (6%) off, and the differences between elements 0.51 eV (25%), of which 94% have the right sign. The three thresholds meet the marks that were set beforehand, but those differences miss theirs, of 20%, so a comparison between elemental solids is rough. Its bonds to other elements weren't checked.", "slab": "Cl₈H₂₄Si₅₆, over 118 Å². The slab was cut from the bulk crystal, with 7 atomic layers and an H-capped back. The lowest 2 layers and their H are held. Of the surface before its modification: The p(2×2) buckling stands in for the real face's closely related c(4×2). The modified layer is the lowest, in r²SCAN+rVV10 in our DFT code, of those that learned potentials proposed after 17,415 trial structures. A plasma leaves a layer that is less ordered, and often thicker. Its lattice is r²SCAN+rVV10's, from our DFT code. Its free atoms were relaxed in r²SCAN in VASP, to a largest force of 0.03 eV/Å.", "threshold_in_r²SCAN": {"eV": 3.79, "between_eV": [3.722, 3.861], "found": "as the middle of those two kicks, to within 1.8%", "the_H_leaves_just_above_it_as": "H", "ratio_to_the_frozen_removal_energy": 1.1}, "the_kicked_atoms": {"about": "In r²SCAN, before the kick. Bonds are judged by distance, up to 1.25 times the covalent radii's sum, but none is counted between a compound's cations, and only one for an H on a non-metal. Bader's charges scatter by about 0.1 e between like atoms, and divide a bond between the host's own atoms unreliably.", "kicked_mass_Da": 1.0, "depth_of_the_H_under_the_highest_atom_Å": 1.87, "bonds_to_the_rest_Å": {"H–Si": [1.48]}, "Bader_charges_e": {"the_kicked_H": -0.58, "mean_of_the_atoms_that_hold_it": {"Si": 0.64}}, "the_slab's_gap_on_these_k_points_eV": 1.85}, "frozen_removal_energy": {"about": "The energy to take the kicked atoms far away with every atom frozen, theirs and the slab's, as single points on the r²SCAN structure. The slab and the free atoms are each neutral, and each the lowest that a few starting spins led to. The other methods start from r²SCAN's electronic states, and only rVV10 has long-range dispersion. Nothing relaxes, so it's more than a desorption energy.", "eV": {"r²SCAN": 3.45, "r²SCAN+rVV10": 3.47, "PBEsol": 3.46, "RPBE": 3.26, "HSE06": 3.44}, "the_methods": "agree that it costs energy", "spread_eV": 0.2, "spread_%_of_r²SCAN's": 5.9, "moments_in_r²SCAN_μB": {"free H": 1, "the slab that is left": 1.0}}, "trials_in_r²SCAN": [{"kick_eV": 3.722, "outcome": "the H turned back", "after_fs": 32, "steps_calculated": 34, "highest_rise_Å": 1.84, "gained_by_changes_of_spin_state_eV": 0.01, "drift_of_the_total_energy_%_of_the_kick": -0.1}, {"kick_eV": 3.861, "outcome": "H leaves", "after_fs": 52, "steps_calculated": 55, "highest_rise_Å": 3.56, "kinetic_energy_along_the_normal_eV": 0.1, "binding_that_remains_eV": 0.02, "spare_eV": 0.09, "gained_by_changes_of_spin_state_eV": 0.01, "drift_of_the_total_energy_%_of_the_kick": -0.2}, {"kick_eV": 4.032, "outcome": "H leaves", "after_fs": 34, "steps_calculated": 45, "highest_rise_Å": 3.59, "kinetic_energy_along_the_normal_eV": 0.35, "binding_that_remains_eV": 0.03, "spare_eV": 0.33, "gained_by_changes_of_spin_state_eV": 0.01, "drift_of_the_total_energy_%_of_the_kick": -0.1}, {"kick_eV": 4.368, "outcome": "H leaves", "after_fs": 28, "steps_calculated": 46, "highest_rise_Å": 3.94, "kinetic_energy_along_the_normal_eV": 0.77, "binding_that_remains_eV": 0.02, "spare_eV": 0.75, "gained_by_changes_of_spin_state_eV": 0.01, "drift_of_the_total_energy_%_of_the_kick": -0.1}, {"kick_eV": 5.127, "outcome": "H leaves", "after_fs": 22, "steps_calculated": 47, "highest_rise_Å": 4.15, "kinetic_energy_along_the_normal_eV": 1.59, "binding_that_remains_eV": 0.02, "spare_eV": 1.58, "gained_by_changes_of_spin_state_eV": 0.02, "drift_of_the_total_energy_%_of_the_kick": -0.1}], "the_slowest_flight_that_left": {"about": "In r²SCAN, after the kick of 3.861 eV. The rise, the kinetic energy and the pull are along the normal, for the centre of mass of the kicked atoms with any ligands that hung on them, less any that have broken away. Their moment is that within the PAW spheres, which hold only part of it.", "columns": ["fs", "rise_Å", "kinetic_energy_eV", "the_cell's_potential_energy_eV", "pull_back_eV_per_Å", "moment_μB"], "rows": [[2.1, 0.53, 2.66, 1.2, 3.25, 0.0], [4.93, 1.05, 1.05, 2.75, 2.76, 0.0], [9.61, 1.54, 0.32, 3.43, 0.83, 0.32], [18.1, 2.03, 0.11, 3.57, 0.11, 0.36], [29.1, 2.52, 0.11, 3.49, -0.02, 0.38], [40.05, 3.02, 0.11, 3.46, 0.0, 0.38], [50.95, 3.51, 0.1, 3.47, 0.01, 0.38]], "hardest_pull_eV_per_Å": 3.27, "at_a_rise_of_Å": 0.62, "as_H_comes_clear": {"angle_from_the_normal_deg": 57, "kinetic_energy_of_its_sideways_motion_eV": 0.25, "kinetic_energy_of_the_slab_eV": 0.03, "largest_move_of_an_atom_of_the_slab_Å": 0.11}}, "least_energy_of_a_particle_that_could_give_the_kick": {"about": "By the kinematics of one elastic head-on collision, from the r²SCAN threshold. They hold only for one direct hit from behind the atom, as by an electron that has crossed a thin foil, and aren't thresholds for a plasma's ions.", "an_ion_eV": {"He": 5.9, "Ne": 20.9, "Ar": 39.5, "Kr": 80.7, "Xe": 125.0}, "an_electron_keV": 1.74}, "tests_of_the_method": {"The frozen removal energy in r²SCAN on a Γ-centred 3×3 mesh": {"eV": 3.45, "difference_eV": 0.0, "difference_%": 0.0}, "The frozen removal energy in r²SCAN with harder or semicore PAW files at 600 eV": {"eV": 3.44, "difference_eV": 0.0, "difference_%": -0.1}}, "structure": {"about": "In Å, with atoms counted from 0.", "cell": [[10.872, 0.0, 0.0], [0.0, 10.872, 0.0], [0.0, 0.0, 26.2]], "symbols": ["Si", "Si", "Si", "Si", "Si", "Si", "Si", "Si", "Si", "Si", "Si", "Si", "Si", "Si", "Si", "Si", "H", "H", "H", "H", "H", "H", "H", "H", "H", "H", "H", "H", "H", "H", "H", "H", "Si", "Si", "Si", "Si", "Si", "Si", "Si", "Si", "Si", "Si", "Si", "Si", "Si", "Si", "Si", "Si", "Si", "Si", "Si", "Si", "H", "Cl", "H", "Cl", "H", "Cl", "H", "Cl", "Si", "Si", "Si", "Si", "Si", "Si", "Si", "Si", "Si", "Si", "Si", "Si", "Si", "Si", "Si", "Si", "Si", "Si", "Si", "Si", "H", "Cl", "H", "Cl", "H", "Cl", "H", "Cl"], "positions": [[5.436, 5.436, 2.928], [8.154, 8.154, 2.928], [5.436, 0.0, 2.928], [8.154, 2.718, 2.928], [0.0, 5.436, 2.928], [2.718, 8.154, 2.928], [0.0, 0.0, 2.928], [2.718, 2.718, 2.928], [9.513, 6.795, 4.287], [1.359, 9.513, 4.287], [9.513, 1.359, 4.287], [1.359, 4.077, 4.287], [4.077, 6.795, 4.287], [6.795, 9.513, 4.287], [4.077, 1.359, 4.287], [6.795, 4.077, 4.287], [4.622, 4.638, 2.007], [6.25, 6.233, 2.007], [7.356, 7.339, 2.007], [8.951, 8.968, 2.007], [4.644, 10.056, 2.0], [6.227, 0.815, 2.0], [7.338, 1.927, 2.0], [8.969, 3.509, 2.0], [0.791, 6.251, 2.0], [10.08, 4.62, 2.0], [3.533, 8.945, 2.0], [1.903, 7.362, 2.0], [0.814, 0.798, 2.007], [10.057, 10.074, 2.007], [1.92, 1.904, 2.007], [3.515, 3.532, 2.007], [8.175, 5.414, 5.642], [0.004, 8.15, 5.638], [8.159, -0.004, 5.649], [10.842, 2.748, 5.642], [1.359, 6.799, 7.004], [4.072, 9.516, 7.085], [1.355, 1.363, 6.909], [4.087, 4.068, 6.999], [0.023, 5.484, 8.422], [2.674, 8.131, 8.43], [0.041, 0.036, 8.292], [2.681, 2.68, 8.289], [4.06, 6.698, 9.695], [6.875, 9.524, 9.689], [4.034, 1.416, 9.732], [6.732, 4.116, 9.738], [3.22, 4.919, 10.931], [7.634, 5.996, 13.187], [2.856, -0.141, 11.053], [4.932, 3.211, 10.959], [4.845, 7.479, 10.672], [9.303, 6.571, 14.215], [3.874, -1.161, 11.451], [6.303, 7.538, 13.23], [6.066, 8.724, 10.627], [6.808, 4.428, 14.199], [5.298, 2.832, 12.341], [2.671, 5.517, 12.836], [13.611, -0.022, 5.642], [5.44, 2.715, 5.638], [13.594, -5.44, 5.649], [16.278, -2.688, 5.642], [6.795, 1.363, 7.004], [9.508, 4.081, 7.085], [6.791, -4.073, 6.909], [9.523, -1.368, 6.999], [5.458, 0.048, 8.422], [8.109, 2.695, 8.429], [5.476, -5.399, 8.292], [8.117, -2.756, 8.29], [9.496, 1.263, 9.694], [12.311, 4.087, 9.689], [9.47, -4.019, 9.733], [12.168, -1.32, 9.739], [8.655, -0.516, 10.931], [13.066, 0.56, 13.187], [8.293, -5.578, 11.053], [10.367, -2.224, 10.96], [10.28, 2.045, 10.671], [14.73, 1.148, 14.214], [9.31, -6.599, 11.449], [11.724, 2.092, 13.231], [11.503, 3.288, 10.628], [12.253, -1.015, 14.2], [10.732, -2.603, 12.343], [8.106, 0.084, 12.834]], "held_atoms": [0, 1, 2, 3, 4, 5, 6, 7, 8, 9, 10, 11, 12, 13, 14, 15, 16, 17, 18, 19, 20, 21, 22, 23, 24, 25, 26, 27, 28, 29, 30, 31], "kicked_atoms": [58], "direction_of_the_kick": [0, 0, 1], "moves_of_over_0.2_Å_by_the_end_of_the_trial_at_3.861_eV": {"H 58": [-2.14, 1.85, 3.56]}}, "run_times": ["r²SCAN relaxation in VASP (88 atoms): 263 s on 32 vCPUs (Intel Xeon).", "single point in VASP (r²SCAN), 10 runs (87 to 88 atoms): 105 to 619 s each on 32 vCPUs (AMD EPYC, Intel Xeon).", "single points of a free atom or molecule in VASP, in several spin states (r²SCAN), 2 runs (1 atoms): 19 to 30 s each on 16 vCPUs (AMD EPYC, Intel Xeon).", "a leg of a r²SCAN trajectory in VASP, 5 runs (88 atoms): 3,183 to 4,356 s each on 32 vCPUs (AMD EPYC, Intel Xeon).", "single points in VASP (r²SCAN, r²SCAN+rVV10, PBEsol, RPBE), 2 runs (87 to 88 atoms): 157 to 403 s each on 32 vCPUs (AMD EPYC).", "single points of a free atom or molecule in VASP, in several spin states (r²SCAN, r²SCAN+rVV10, PBEsol, RPBE) (1 atoms): 44 s on 16 vCPUs (Intel Xeon).", "r²SCAN single point in VASP, with Bader's charges by critic2 (88 atoms): 147 s on 32 vCPUs (AMD EPYC).", "single points in VASP (r²SCAN, HSE06), 2 runs (87 to 88 atoms): 1,016 to 2,030 s each on 32 vCPUs (Intel Xeon).", "single points of a free atom or molecule in VASP, in several spin states (r²SCAN, HSE06) (1 atoms): 64 s on 16 vCPUs (AMD EPYC)."]}